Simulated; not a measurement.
{"formula": "RbGdTeSe", "space_group": "R3m", "property": "effective masses", "method": {"name": "r²SCAN+rVV10 without spin–orbit coupling or phonons, as the bare bands' conductivity masses, averaged over each edge's carriers at 300 K", "program": "The DFT code and BoltzTraP2 26.3.1", "known_error": "We have no test on magnets, whose masses depend strongly on the functional."}, "notes": ["A carrier's mass is the harmonic mean over directions.", "The distance to the next band is the least at one k-point, among the states within 0.1 eV of the edge.", "The masses are averaged over magnetic domains.", "Spin–orbit coupling on its heavy atoms can change the masses markedly.", "The moments are held in their order, which a real crystal may have lost at 300 K. Another order, even of nearly the same energy, can halve or double a heavy mass.", "The remaining notes are on the crystal's structure and ground state.", "The gap in r²SCAN+rVV10 is typically 20 to 30% too narrow, by our tests.", "With spin–orbit coupling a gap in r²SCAN+rVV10 is usually too narrow, so it needn't be nearer the real one than the gap without.", "r²SCAN+rVV10 can choose the wrong magnetic order, or give one to a crystal that really has none."], "values": {"electron_mass_mₑ": 0.66, "electron_masses_by_direction_mₑ": {"in the ab plane": 0.59, "along c": 0.87}, "electron_density_of_states_mass_mₑ": 1.2, "effective_density_of_conduction_states_at_300_K_per_cm3": 3.2e+19, "distance_to_the_next_conduction_band_of_its_spin_eV": 0.18, "hole_mass_mₑ": 0.72, "hole_masses_by_direction_mₑ": {"in the ab plane": 0.51, "along c": 3.9}, "hole_density_of_states_mass_mₑ": 1.4, "effective_density_of_valence_states_at_300_K_per_cm3": 4.1e+19, "distance_to_the_next_valence_band_of_its_spin_eV": 0.0}, "structure": {"cell": {"a": 4.375, "c": 24.559}, "sites": [["Rb", "3a", 0, 0, 0], ["Gd", "3a", 0, 0, 0.49], ["Te", "3a", 0, 0, 0.23], ["Se", "3a", 0, 0, 0.7626]], "relaxed_in": "r²SCAN+rVV10", "starting_structure": "a calculated one from the Open Quantum Materials Database"}, "ground_state": {"method": "r²SCAN+rVV10", "program": "dft", "energy_above_hull_meV_per_atom": 13, "magnetic_order": "antiferromagnetic"}, "notes_on_the_results": {"notes": ["Two bands of one spin meet at the valence top, to within 5 meV.", "The magnetic cell is twice as large as the crystal's primitive cell. That folds the bands, so the next band can be the same one, brought from another wavevector."]}, "run_times": {"this_property": ["r²SCAN+rVV10 single point with band energies, 6 runs (8 atoms, 196 k-points, spin-polarised): from 19 s (bands at 58 k-points) to 85 s (bands at 320 k-points) on 16 vCPUs (Intel Xeon), summing to 5.5 min.", "BoltzTraP2, band interpolation and Boltzmann transport (8 atoms, 18 bands, 661 irreducible k-points): 39 s on 4 vCPUs (Intel Xeon).", "Together these used 90 vCPU-minutes."]}}